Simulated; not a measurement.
{"formula": "Ti5Nb2", "space_group": "C2/c", "property": "plasma frequency and Fermi velocity", "method": {"name": "r²SCAN", "program": "The DFT code and BoltzTraP2 26.3.1", "known_error": "In our tests on 28 metals, its plasma frequencies missed the measured ones by 13% in the median and were mostly too high, most of all in the magnets Fe and FeSn, at 1.7 and 2.6 times the measured."}, "notes": ["BoltzTraP2 interpolated the bands from 14930 irreducible k-points. The sums over the Fermi surface are at 300 K, without spin–orbit coupling. The plasma frequency is Drude's, unscreened. All electrons are taken to have one mean free path λ, which isn't calculated. Correlations that make electrons heavier are left out."], "structure": {"cell": {"a": 17.006, "b": 5.309, "c": 5.451, "beta": 93.65}, "sites": [["Ti", "4e", 0, 0.1137, 0.25], ["Ti", "8f", 0.1439, 0.1077, 0.5196], ["Ti", "8f", 0.2143, 0.4027, 0.1655], ["Nb", "8f", 0.0722, 0.3723, 0.8809]], "relaxed_in": "r²SCAN", "starting_structure": "a calculated one from the Alexandria database"}, "values": {"plasma_frequency_eV": 2.72, "rms_fermi_velocity_1e5_m_per_s": 2.29, "resistivity_times_mean_free_path_1e-16_ohm_m2": 16.8, "lowest_plasma_frequency_eV": 2.61, "highest_plasma_frequency_eV": 2.8, "resistivity_times_mean_free_path_along_best_axis_1e-16_ohm_m2": 15.7, "resistivity_times_mean_free_path_along_worst_axis_1e-16_ohm_m2": 19.2}, "ground_state": {"method": "r²SCAN", "program": "dft", "energy_above_hull_meV_per_atom": 77, "magnetic_order": "none"}, "notes_on_the_results": {"notes": ["The plasma frequency is 2.80 eV along b, 2.73 at 6° from [10−1] and 2.61 at 23° from the normal to the ab plane, with a root mean square of 2.72. On their own k-mesh, these sums have 0.95 states per eV and atom at the Fermi level.", "The resistivity times λ is 15.7 × 10⁻¹⁶ Ω m² along b, 15.9 at 25° from [10−1] and 19.2 at 29° from [101], with a harmonic mean of 16.8."]}, "run_times": {"this_property": ["r²SCAN single point with band energies, 29 runs (14 atoms, 192 k-points): from 16 s (bands at 86 k-points) to 2.6 min (bands at 320 k-points) on 16 vCPUs, summing to 28 min.", "BoltzTraP2, band interpolation and Boltzmann transport, 4 runs (14 atoms, 15 bands): from 3 s (86 irreducible k-points) to 15 s (1,775 irreducible k-points) on 4 vCPUs (AMD EPYC), summing to 25 s.", "BoltzTraP2, band interpolation and Boltzmann transport, 2 runs (14 atoms, 15 bands): 56 s (4,913 irreducible k-points) and 13 min (14,930 irreducible k-points) on 32 vCPUs.", "Together these used 15 vCPU-hours."]}}